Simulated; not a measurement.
{"material": "HfO2 with La on 6.25% of the cation sites and compensating vacancies on 1.56% of the O sites, as a (001) film at 0% biaxial strain", "series": ["Fluorite oxides with 2 La on cation sites and 1 anion vacancy, in a cell of 32 formula units, as a (001) film at 0% strain: the host changes", "HfO2 with 2 X on cation sites and 1 anion vacancy, in a cell of 32 formula units, as a (001) film at 0% strain: the element X changes", "HfO2 with 2n La on cation sites and n anion vacancies, in a cell of 32 formula units, as a (001) film at 0% strain: the number n changes", "HfO2 with 2 La on cation sites and 1 anion vacancy, in a cell of 32 formula units, as a (001) film: the strain changes"], "method": "Plane-wave PAW DFT in our DFT code, with static nuclei, in a neutral periodic cell of 32 formula units, Hf30La2O63. Structures were searched with the learned potential PET-MAD, which also proposed the steps, and relaxed on r²SCAN+rVV10's forces at the k-point (¼, ¼, ¼). Values in r²SCAN, PBEsol and LDA are each relaxed again in that functional, on its own lattice, and HSE06's are single points on the r²SCAN+rVV10 structures. Energies, gaps and charges are taken on four k-points that include Γ, after a search for lower electronic states, which also tries spin in the main method, and in the others if the gap is narrow. A gap is between the last filled and the first empty level there, a defect's included. The smooth cutoff is centred at 570 eV, or 510 eV in HSE06. The film is a bulk cell with no surfaces, whose plane is held at this strain from the same composition's stress-free polar phase (positive is tensile). It can stretch and shear out of that plane. The polar phase's long axis is a, its polar and spacer layers alternate along b, and its polar axis is c. Space groups are those of the pure oxides. Each phase was tested for a plateau by relaxing its atoms further, towards 0.001 eV/Å, and then its cell if they moved, and any fall of over 0.5 meV per formula unit was kept. The cations are in one fixed quasi-random arrangement. Coordinations are Hoppe's effective ones, with their weighted bond lengths. PET-MAD tried each compensating vacancy or guest anion on each site in turn, separately in each stress-free phase. The search for the tetragonal phase leans against forms in which Hf and Zr lose their eighth bond, and of two searches for a sevenfold phase, one that keeps it whole is preferred to one that half collapses. Each rival phase is clamped to the same plane, in the lowest of the orientations that fit it best. The polar phase has the film's named orientation, and is listed again in its own lowest one, which is the fair match for its rivals. Lattices are in the first one's axes. The orientations that are tried follow the pure phase's shape and symmetry, so with dopants or vacancies an untried one can lie lower. The other methods keep the main one's orientations, which needn't be their lowest, as the functionals differ in how far they favour a denser one. A phase that wasn't found may last in an orientation that fits less well. Two cells' levels are lined up by the mean electrostatic potential at their O atoms. There is no vibrational, surface or interface energy.", "known_errors": ["The checks against measurements give mean differences, for r²SCAN+rVV10 unless another method is named. Our marks were set beforehand. A value's is in brackets, and changes between compositions or stresses have to be within 50% of their size, with 80% going the right way.", "The polar phase's lattice constants, against measured ones of HfO2 with Ce, Y or Zr and of ZrO2: 0.6% off on 16 values (mark 1%). This met our marks.", "The HSE06 gap, against a film of Hf0.5Zr0.5O2: 6% too high on 1 value (mark 10%). This met our marks.", "The tetragonal phase's energy over the monoclinic's at 0 K, against the heats of that change in hot HfO2 and ZrO2: 28% too high on 2 values (mark 30%); the change is 98% off. This missed our marks.", "Whether the dopants with which one lab found a high remanent polarisation (Y, La, Sr, Ba, Nd, Sm and Er) favour polar over monoclinic HfO2, at 6.25%, more than those with a low one (Al, Ga, In, Mg, Co and Ni): 42 of 42 pairs go the right way. This met our marks. The order within either group wasn't tested.", "Which way HfO2's phases move with more Y, Sr, Ba, Mg or Ce, against experiment: 5 of 6 go the right way. This met our marks. The wrong one is Mg's.", "Other dopants weren't checked, nor the effects of vacancies or strain.", "VASP's r²SCAN+rVV10 differs by 6% on 23 energies (of 36 meV per formula unit on average).", "In undoped crystals, on 33 energies (of 47 meV per formula unit on average), the differences from the RPA are 6% for r²SCAN+rVV10, 33% for r²SCAN, 13% for PBEsol, 35% for LDA and 50% for HSE06.", "A doped cell's stress-free phases are searched twice, the second time harder. So a lower form may remain.", "Another quasi-random arrangement of the dopants changed 84 energies between phases by 24% on average, and 28 meV per formula unit at most."], "doubts": ["Some of these results are doubtful; see the notes after them."], "energy_over_the_polar_phase_meV_per_formula_unit": {"monoclinic (P2₁/c)": {"r²SCAN+rVV10": -12.6, "r²SCAN": -25.3, "PBEsol": -27.3, "LDA": -17.3, "HSE06": -30.0, "methods_agree_on_the_sign": "yes"}, "antipolar orthorhombic (Pbca)": {"r²SCAN+rVV10": -10.1, "r²SCAN": -6.2, "PBEsol": -7.8, "LDA": -9.9, "HSE06": -6.4, "methods_agree_on_the_sign": "yes"}, "tetragonal (P4₂/nmc)": {"r²SCAN+rVV10": 57.0, "PBEsol": 48.5, "LDA": 45.7, "HSE06": 48.6, "methods_agree_on_the_sign": "yes among these, but there is no value in r²SCAN"}, "best-oriented polar": {"r²SCAN+rVV10": 0.0, "r²SCAN": 0.0, "PBEsol": 0.0, "LDA": 0.0, "HSE06": 0.0, "methods_agree_on_the_sign": "too close to tell"}}, "lowest_of_these": {"r²SCAN+rVV10": "monoclinic", "r²SCAN": "monoclinic", "PBEsol": "monoclinic", "LDA": "monoclinic", "HSE06": "monoclinic"}, "changes": {"from": "HfO2 with La on 6.25% of the cation sites and compensating vacancies on 1.56% of the O sites, stress-free", "the monoclinic (P2₁/c) phase's energy over that of the polar phase in the film's named orientation, in meV per formula unit": {"r²SCAN+rVV10": 4.2, "r²SCAN": 6.9, "PBEsol": 5.3, "LDA": 4.0, "HSE06": 9.8, "methods_agree_on_the_sign": "yes"}, "the antipolar orthorhombic (Pbca) phase's energy over that of the polar phase in the film's named orientation, in meV per formula unit": {"r²SCAN+rVV10": 0.9, "r²SCAN": 1.2, "PBEsol": 0.9, "LDA": 0.7, "HSE06": -0.9, "methods_agree_on_the_sign": "too close to tell"}, "the tetragonal (P4₂/nmc) phase's energy over that of the polar phase in the film's named orientation, in meV per formula unit": {"r²SCAN+rVV10": 24.1, "PBEsol": 21.0, "LDA": 24.3, "HSE06": 21.0, "methods_agree_on_the_sign": "yes among these, but there is no value in r²SCAN", "note": "In the other case the tetragonal cell has lost many of its eighth bonds."}, "the polar phase's gap, in eV": {"r²SCAN+rVV10": 0.0, "r²SCAN": 0.0, "PBEsol": -0.01, "LDA": -0.01, "HSE06": 0.0, "methods_agree_on_the_sign": "too close to tell"}, "the polar phase's last filled and first empty levels, in eV": {"HSE06": [0.0, 0.0]}}, "phases": {"polar orthorhombic (Pca2₁)": {"search": "PET-MAD relaxed 17 starts, of which 17 kept this phase, and r²SCAN+rVV10 refined 1.", "r²SCAN+rVV10": {"a_b_c_A": [5.263, 5.043, 5.091], "angles_deg": [89.8, 89.9, 90.0], "volume_per_cation_site_A3": 33.78, "by_element": {"La": {"coordination": 6.5, "bond_A": 2.388, "bader_charge_e": 2.14}, "Hf": {"coordination": 6.6, "bond_A": 2.13, "bader_charge_e": 2.73}, "O": {"coordination": 3.3, "bond_A": 2.134, "bader_charge_e": -1.36}}, "mean_anion_shifts_from_fluorite_A": {"tetragonal_along_a": 0.348, "polar_along_c": 0.277, "antipolar_along_c": 0.279}, "mean_stress_in_the_plane_GPa": 0.0, "rms_shift_from_the_pure_phase_A": 0.13}, "r²SCAN": {"a_b_c_A": [5.281, 5.057, 5.107], "angles_deg": [89.7, 89.9, 90.0]}, "PBEsol": {"a_b_c_A": [5.259, 5.044, 5.088], "angles_deg": [89.7, 89.9, 90.0]}, "LDA": {"a_b_c_A": [5.211, 5.003, 5.043], "angles_deg": [89.7, 89.9, 90.0]}, "gap_eV": {"r²SCAN+rVV10": 3.98, "r²SCAN": 4.03, "PBEsol": 3.5, "LDA": 3.47, "HSE06": 5.05}, "lowest_sites_found": [{"what": "anion vacancy", "bonded_sites": ["Hf", "Hf", "La"], "nearest_dopant_A": 2.0}]}, "monoclinic (P2₁/c)": {"search": "PET-MAD relaxed 18 starts, of which 18 kept this phase, and r²SCAN+rVV10 refined 2.", "r²SCAN+rVV10": {"a_b_c_A": [5.263, 5.043, 5.261], "angles_deg": [98.2, 90.0, 90.0], "volume_per_cation_site_A3": 34.56, "by_element": {"La": {"coordination": 6.1, "bond_A": 2.357, "bader_charge_e": 2.13}, "Hf": {"coordination": 6.6, "bond_A": 2.125, "bader_charge_e": 2.72}, "O": {"coordination": 3.3, "bond_A": 2.131, "bader_charge_e": -1.36}}, "mean_stress_in_the_plane_GPa": -0.8}, "r²SCAN": {"a_b_c_A": [5.281, 5.057, 5.296], "angles_deg": [98.4, 90.0, 90.0]}, "PBEsol": {"a_b_c_A": [5.259, 5.044, 5.279], "angles_deg": [98.5, 90.0, 90.0]}, "LDA": {"a_b_c_A": [5.211, 5.003, 5.221], "angles_deg": [98.5, 90.0, 90.0]}, "gap_eV": {"r²SCAN+rVV10": 4.12, "r²SCAN": 4.17, "PBEsol": 3.62, "LDA": 3.58, "HSE06": 5.18}, "last_filled_and_first_empty_levels'_shifts_from_the_polar_phase_eV": {"HSE06": [-0.03, 0.11]}, "lowest_sites_found": [{"what": "anion vacancy", "bonded_sites": ["Hf", "Hf", "La"], "nearest_dopant_A": 2.1}]}, "antipolar orthorhombic (Pbca)": {"search": "PET-MAD relaxed 18 starts, of which 18 kept this phase, and r²SCAN+rVV10 refined 2.", "r²SCAN+rVV10": {"a_b_c_A": [5.263, 5.043, 5.08], "angles_deg": [90.4, 90.2, 90.0], "volume_per_cation_site_A3": 33.71, "by_element": {"La": {"coordination": 6.5, "bond_A": 2.389, "bader_charge_e": 2.14}, "Hf": {"coordination": 6.7, "bond_A": 2.136, "bader_charge_e": 2.73}, "O": {"coordination": 3.4, "bond_A": 2.14, "bader_charge_e": -1.37}}, "mean_stress_in_the_plane_GPa": 1.7}, "r²SCAN": {"a_b_c_A": [5.281, 5.057, 5.095], "angles_deg": [90.3, 90.2, 90.0]}, "PBEsol": {"a_b_c_A": [5.259, 5.044, 5.078], "angles_deg": [90.3, 90.2, 90.0]}, "LDA": {"a_b_c_A": [5.211, 5.003, 5.033], "angles_deg": [90.4, 90.2, 90.0]}, "gap_eV": {"r²SCAN+rVV10": 4.11, "r²SCAN": 4.18, "PBEsol": 3.63, "LDA": 3.57, "HSE06": 5.18}, "last_filled_and_first_empty_levels'_shifts_from_the_polar_phase_eV": {"HSE06": [-0.04, 0.08]}, "lowest_sites_found": [{"what": "anion vacancy", "bonded_sites": ["Hf", "Hf", "La"], "nearest_dopant_A": 2.0}]}, "tetragonal (P4₂/nmc)": {"search": "PET-MAD relaxed 19 starts, of which 18 kept this phase, and r²SCAN+rVV10 refined 4.", "r²SCAN+rVV10": {"a_b_c_A": [5.263, 5.043, 5.132], "angles_deg": [91.8, 90.3, 90.0], "volume_per_cation_site_A3": 34.04, "by_element": {"La": {"coordination": 7.5, "bond_A": 2.435, "bader_charge_e": 2.16}, "Hf": {"coordination": 6.6, "bond_A": 2.135, "bader_charge_e": 2.73}, "O": {"coordination": 3.3, "bond_A": 2.144, "bader_charge_e": -1.37}}, "mean_stress_in_the_plane_GPa": 1.8, "rms_shift_from_the_pure_phase_A": 0.4, "share_of_Hf_and_Zr_with_eight_bonds_of_those_that_vacancies_allow": 0.19}, "PBEsol": {"a_b_c_A": [5.259, 5.044, 5.127], "angles_deg": [92.0, 90.3, 90.0]}, "LDA": {"a_b_c_A": [5.211, 5.003, 5.082], "angles_deg": [91.8, 90.2, 90.0]}, "gap_eV": {"r²SCAN+rVV10": 4.64, "PBEsol": 4.12, "LDA": 4.1, "HSE06": 5.82}, "last_filled_and_first_empty_levels'_shifts_from_the_polar_phase_eV": {"HSE06": [0.07, 0.85]}, "lowest_sites_found": [{"what": "anion vacancy", "bonded_sites": ["Hf", "Hf", "Hf", "Hf"], "nearest_dopant_A": 4.1}]}, "non-polar orthorhombic (Pbcn)": {"search": "PET-MAD relaxed 17 starts, of which 17 kept this phase, and r²SCAN+rVV10 refined 1.", "not_found": "In r²SCAN+rVV10 it relaxed to a structure nearer to the monoclinic phase. It ended 0.17 Å rms from the pure monoclinic phase, with 0 atoms over 0.7 Å from its sites, and 25% of the way to the tetragonal phase. That end lies at +29.4 meV per formula unit from the polar phase."}, "best-oriented polar": {"search": "PET-MAD relaxed 18 starts, of which 18 kept this phase, and r²SCAN+rVV10 refined 2.", "r²SCAN+rVV10": {"a_b_c_A": [5.263, 5.043, 5.091], "angles_deg": [89.8, 89.9, 90.0], "volume_per_cation_site_A3": 33.78, "by_element": {"La": {"coordination": 6.5, "bond_A": 2.388, "bader_charge_e": 2.14}, "Hf": {"coordination": 6.6, "bond_A": 2.13, "bader_charge_e": 2.73}, "O": {"coordination": 3.3, "bond_A": 2.134, "bader_charge_e": -1.36}}, "mean_stress_in_the_plane_GPa": 0.0}, "r²SCAN": {"a_b_c_A": [5.281, 5.057, 5.107], "angles_deg": [89.7, 89.9, 90.0]}, "PBEsol": {"a_b_c_A": [5.259, 5.044, 5.088], "angles_deg": [89.7, 89.9, 90.0]}, "LDA": {"a_b_c_A": [5.211, 5.003, 5.043], "angles_deg": [89.7, 89.9, 90.0]}, "gap_eV": {"r²SCAN+rVV10": 3.98, "r²SCAN": 4.03, "PBEsol": 3.5, "LDA": 3.47, "HSE06": 5.05}, "last_filled_and_first_empty_levels'_shifts_from_the_polar_phase_eV": {"HSE06": [0.0, 0.0]}}}, "r²SCAN+rVV10_structure_of_the_polar_phase": {"cell_A": [[10.527, 0.0, 0.0], [0.0, 10.087, 0.0], [0.013, 0.041, 10.181]], "fractional_positions": {"La": "0.0072 0.9993 0.0061; 0.2470 0.4913 0.2480", "Hf": "0.0158 0.0094 0.4992; 0.9787 0.2477 0.2547; 0.9799 0.2435 0.7518; 0.0125 0.5120 0.9999; 0.0164 0.5106 0.5030; 0.9868 0.7398 0.2522; 0.9819 0.7372 0.7447; 0.2361 0.0162 0.2575; 0.2328 0.0050 0.7445; 0.2612 0.2326 0.9811; 0.2644 0.2388 0.5073; 0.2326 0.5099 0.7506; 0.2678 0.7429 0.9975; 0.2662 0.7442 0.5003; 0.5160 0.0087 0.0017; 0.5180 0.0067 0.5033; 0.5021 0.2356 0.2592; 0.4847 0.2417 0.7521; 0.5140 0.5116 0.9945; 0.5138 0.5131 0.4965; 0.4849 0.7485 0.2485; 0.4828 0.7420 0.7485; 0.7396 0.0088 0.2500; 0.7330 0.0084 0.7510; 0.7627 0.2469 0.0011; 0.7672 0.2427 0.5035; 0.7321 0.5153 0.2510; 0.7304 0.5090 0.7462; 0.7652 0.7368 0.9947; 0.7661 0.7437 0.4997", "O": "0.1469 0.1649 0.1341; 0.1164 0.1519 0.3776; 0.1303 0.1438 0.6238; 0.1248 0.1539 0.8649; 0.0499 0.4148 0.1814; 0.1757 0.4061 0.4544; 0.0620 0.4150 0.6921; 0.1892 0.4160 0.9508; 0.1254 0.6624 0.1183; 0.1164 0.6472 0.3789; 0.1342 0.6445 0.6242; 0.1157 0.6404 0.8704; 0.0728 0.9164 0.2158; 0.1910 0.9205 0.4429; 0.0646 0.9087 0.6802; 0.1940 0.9040 0.9161; 0.3862 0.1402 0.1256; 0.3730 0.1111 0.3762; 0.3856 0.1077 0.6249; 0.3686 0.0985 0.8725; 0.4167 0.3533 0.4094; 0.3133 0.3364 0.6866; 0.4277 0.3430 0.9284; 0.3918 0.6222 0.1168; 0.3745 0.6202 0.3787; 0.3806 0.6032 0.6250; 0.3664 0.6069 0.8720; 0.3228 0.8580 0.1707; 0.4330 0.8483 0.4260; 0.3203 0.8399 0.6761; 0.4402 0.8401 0.9267; 0.6359 0.1446 0.1282; 0.6222 0.1429 0.3810; 0.6345 0.1454 0.6287; 0.6107 0.1451 0.8792; 0.5405 0.4117 0.1755; 0.6729 0.4056 0.4238; 0.5630 0.4083 0.6736; 0.6770 0.4100 0.9255; 0.6339 0.6437 0.1242; 0.6169 0.6480 0.3736; 0.6301 0.6444 0.6217; 0.6173 0.6462 0.8714; 0.5704 0.9153 0.1812; 0.6840 0.9097 0.4278; 0.5669 0.9096 0.6786; 0.6841 0.9132 0.9321; 0.8746 0.1226 0.1366; 0.8668 0.1063 0.3802; 0.8838 0.1062 0.6257; 0.8535 0.1189 0.8692; 0.8034 0.3481 0.1810; 0.9272 0.3449 0.4315; 0.8149 0.3429 0.6779; 0.9341 0.3389 0.9347; 0.8795 0.6093 0.1230; 0.8647 0.6072 0.3723; 0.8796 0.6051 0.6222; 0.8631 0.5929 0.8716; 0.8270 0.8500 0.1678; 0.9331 0.8388 0.4338; 0.8135 0.8405 0.6769; 0.9242 0.8198 0.9146"}}, "notes_on_the_results": {"doubts": ["The cell that is listed as tetragonal is so only on average. It has distorted with the cell's own period, and only 19% of the Hf and Zr that could have eight bonds keep them. An undistorted tetragonal phase would lie higher.", "In r²SCAN, the tetragonal phase distorted past our own limits for counting it as that phase. It ended 0.43 Å rms from the pure tetragonal phase, with 9 atoms over 0.7 Å from its sites, and 21% of the way to the antipolar phase."]}, "run_times": ["one phase's search with PET-MAD, and its r²SCAN+rVV10 relaxations in our DFT code, 5 runs (95 atoms): 601 to 1,391 s each on 4 vCPUs (AMD EPYC).", "one phase's search with PET-MAD, and its r²SCAN+rVV10 relaxations in our DFT code, 5 runs (95 atoms): 618 to 1,743 s each on 8 vCPUs (AMD EPYC).", "tighter r²SCAN+rVV10 relaxations of the phases in our DFT code, 6 runs (95 atoms): 70 to 163 s each on 8 vCPUs (AMD EPYC 9755, Intel Xeon).", "one phase's r²SCAN+rVV10 relaxations in our DFT code as a clamped film, with starts and steps from PET-MAD, 6 runs (95 atoms): 197 to 564 s each on 8 vCPUs (AMD EPYC, AMD EPYC 9755, Intel Xeon).", "r²SCAN+rVV10 single points in our DFT code, with a search for lower electronic states and Bader charges (95 atoms): 2,276 s on 8 vCPUs (AMD EPYC 9755).", "the phases, bands and saddle relaxed again in r²SCAN, in our DFT code, with steps from PET-MAD (95 atoms): 3,737 s on 8 vCPUs (AMD EPYC 9755).", "tighter r²SCAN relaxations of the phases in our DFT code (95 atoms): 671 s on 8 vCPUs (AMD EPYC 9755).", "r²SCAN single points in our DFT code, with a search for lower electronic states (95 atoms): 1,248 s on 8 vCPUs (AMD EPYC 9755).", "the phases, bands and saddle relaxed again in PBEsol, in our DFT code, with steps from PET-MAD (95 atoms): 2,213 s on 8 vCPUs (AMD EPYC 9755).", "tighter PBEsol relaxations of the phases in our DFT code (95 atoms): 351 s on 8 vCPUs (AMD EPYC 9755).", "PBEsol single points in our DFT code, with a search for lower electronic states (95 atoms): 342 s on 8 vCPUs (AMD EPYC 9755).", "the phases, bands and saddle relaxed again in LDA, in our DFT code, with steps from PET-MAD (95 atoms): 2,641 s on 8 vCPUs (AMD EPYC 9755).", "tighter LDA relaxations of the phases in our DFT code (95 atoms): 291 s on 8 vCPUs (AMD EPYC 9755).", "LDA single points in our DFT code, with a search for lower electronic states (95 atoms): 307 s on 8 vCPUs (AMD EPYC 9755).", "HSE06 single points in our DFT code, with a search for lower electronic states, 3 runs (95 atoms): 16 to 185 s each on one H100."]}